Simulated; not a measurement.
{"formula": "In3GaO6", "space_group": "Ia-3", "property": "point defect", "of": {"defect": "F on O's site"}, "method": {"name": "HSE06 supercell at one k-point, with the atoms held where r²SCAN left them after a search in PBEsol, and corrected for its size", "program": "VASP 6.6.1, with our DFT code for the band gap and the permittivities, and pydefect 0.10.1 for the correction", "known_error": "Twenty donors' levels were 0.13 eV from measured ones on average, but the eight deeper than 0.1 eV were 0.3 off and the worst 1.2."}, "notes": ["Charges from +1 to −1 were calculated, in a supercell of 80 atoms whose images lie 9.9 Å apart. There, at one mean-value k-point, away from Γ, VASP relaxed eight defect structures with PBEsol, and then, with r²SCAN, the best at each charge that the defect held. A relaxation stops, often at its first step in the second functional, once it is predicted to gain under 4 meV more in the first or 8 meV in the second, and that gain is counted. One that runs out of steps may have up to 50 meV left. The size correction (after Kumagai and Oba) uses a static permittivity of 11.2.", "A DX centre isn't ruled out, since the search has missed that deep state of charge −1 in other such donors. Only the nearest neighbours are listed, so longer bonds may be left out.", "The remaining notes are on the crystal's structure and ground state.", "The gap of an oxide of Zn, Cd, In or tetravalent Sn in r²SCAN is often half the real one."], "caution": "Some of these results are doubtful; see the notes after them.", "values": {"host_band_gap_eV": 2.75, "stable_charges": [1, 0], "further_charges_may_be_stable": true, "transition_levels": [{"charges": "+1/0", "above_valence_band_eV": 2.72, "below_conduction_band_eV": 0.02, "kind": "shallow donor"}]}, "structure": {"cell": {"a": 9.935}, "sites": [["In", "24d", 0.2864, 0, 0.25], ["Ga", "8a", 0, 0, 0], ["O", "48e", 0.0868, 0.1331, 0.6291]], "relaxed_in": "r²SCAN", "starting_structure": "an ordered model of a disordered alloy, made by putting other elements into a structure from the Materials Project or the Crystallography Open Database and relaxing it with the learned potential PET-OMat"}, "ground_state": {"method": "r²SCAN", "program": "our DFT code", "energy_above_hull_meV_per_atom": 39, "magnetic_order": "none"}, "notes_on_the_results": {"notes": ["VASP then ran HSE06 on two of the defect's structures and on the perfect cell, with the atoms held. Those are the states that were stable in r²SCAN or might become so, and the hybrid hasn't tested any other charge. The valence-band top is the perfect cell's highest level, moved by r²SCAN's step from its k-point to the true top, and the gap of 2.7 eV is HSE06's by our DFT code.", "As the Fermi level rises through the gap, the defect's charge goes from +1 to 0. (+1/0) is shallow: no deeper state of its electron was found, and a hydrogen-like model with a calculated band mass of 0.22 free-electron masses binds it by roughly 0.023 eV. No negative state was found to be stable in the gap.", "Counting from the valence-band top, the study from r²SCAN's energies, in the same gap, has (+1/0) shallow, about 0.023 eV from the conduction-band bottom by a hydrogen-like model.", "At a charge of +1, it has 1 Ga at 2.19 Å, 3 In at 2.22 to 2.38 Å and 2 O at 2.63 to 2.66 Å, where O had 1 Ga at 2.03 Å, 3 In at 2.13 to 2.22 Å and 2 O at 2.68 Å.", "In HSE06 some of the charge is in a band at a charge of 0, so that state is left out.", "These further numbers aren't settled. A state at a charge of 0 isn't counted, since some of the charge is in a band. If it is counted, then by HSE06's own states, at +1 and 0, (+1/0) lies 0.61 eV inside the conduction band. The energy of so spread an electron depends on the cell. At its one k-point, the perfect crystal's lowest empty level lies 0.96 eV above the conduction-band bottom, and the electron gains up to 0.13 eV by exchange with itself.", "A shallow level's depth isn't the hybrid's own, since the model takes its mass and permittivity from the study in r²SCAN. HSE06 often makes so wide a gap too narrow, by a few tenths of an eV or, in the widest, by over 2 eV, so levels may lie further from one edge or both than is given, and one just inside the true gap may be missed.", "The remaining notes are on the crystal's structure and ground state.", "Another structure of this formula, one from Alexandria in space group R-3, lies 19 meV per atom below the crystal."]}, "run_times": {"this_property": ["Our DFT code, r²SCAN single point (40 atoms, 3×3×3 k-mesh): 15 s on 4 vCPUs (Intel Xeon Platinum 8259CL).", "Our DFT code, HSE06 single point with band energies (40 atoms, 3×3×3 k-mesh, bands at 2 k-points): 2.5 min on 16 vCPUs (AMD EPYC).", "Our DFT code, r²SCAN single point with band energies (40 atoms, 32 k-points, bands at 4 k-points): 28 s on 4 vCPUs (AMD EPYC).", "Our DFT code, r²SCAN DFPT Γ-point phonons, permittivity and Born charges with their ground state (40 atoms, 32 k-points, 32-point k-mesh for the density and further k-points of its own for the field's response): 2.5 min on 16 vCPUs (AMD EPYC).", "pydefect, finite-size charge corrections, 8 runs: 2 to 3 s each on 4 vCPUs (AMD EPYC), summing to 17 s.", "Its runs, timed or not, include those on the perfect crystal, and the semilocal search for the defect's structures."]}}